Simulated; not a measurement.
{"formula": "Zn2Ga8Al", "space_group": "C2/m", "property": "optical response and colour of a metal", "method": {"name": "r²SCAN", "program": "dft", "known_error": "In our tests on 21 metals, its reflectance near 633 nm missed the measured one by 4 percentage points in the median, but by 19 to 28 in copper, TiN and AuAl₂, and in an earlier test by 38 in VN."}, "notes": ["The spectrum is that of independent particles, without local fields or spin–orbit coupling. The free electrons' damping isn't calculated, but taken as 0.1 eV. The transitions between bands are smeared by 0.1 eV, and their lifetimes, which would smooth peaks and dips, are left out.", "A reflectance is a flat surface's at normal incidence, and the colour is that of its mirror reflection in daylight. They and ε are means over polarisations. The film is free-standing and has that mean ε, and the sunlight is AM1.5G. The sphere is far smaller than the wavelength, and a value for a range is a mean over photon energy. The dip is the lowest clear local minimum from 390 to 750 nm, and its place is only rough.", "The lowest plasmon is taken as the first energy at which ε₁ rises through zero with an ε₂ under 2, or under 5 if that zero is sharp. The strongest peak of energy loss can lie far higher. Over 8 eV ε₁ often grazes zero, so the plasmon can be many eV wide, and another zero could have counted. Its energy hasn't been tested against measurement."], "values": {"unscreened_plasma_energy_of_free_electrons_eV": 6.44, "least_unscreened_plasma_energy_over_polarisations_eV": 5.27, "polarisation_of_plasmon_and_onset": "in the direction in which the crystal conducts best", "lowest_plasmon_eV": 13.6, "interband_onset_eV": null, "reflectance_percent": {"450 nm": 80, "550 nm": 77, "633 nm": 75, "650 nm": 74}, "permittivity_at_633_nm": {"ε1": -22, "ε2": 37}, "dip_in_reflectance": {"wavelength_nm": 670, "reflectance_percent": 74}, "interband_ε2": {"0.5 eV": 141, "0.75 eV": 84, "1 eV": 70, "1.25 eV": 58, "1.5 eV": 49, "2 eV": 36, "3 eV": 13, "5 eV": 2.9}, "plasmonic_quality_−ε1/ε2_at_633_nm": 0.58, "colour_CIELAB": {"L*": 90, "a*": -1, "b*": -2, "C*": 3}, "sunlight_absorbed_by_an_opaque_piece_percent": 22, "daylight_through_a_10_nm_film_percent": 9, "width_of_hyperbolic_range_eV": 0.0, "absorption_of_a_small_sphere_in_water_um2_per_um3": {"400 to 700 nm": 5.8, "700 to 1350 nm": 2.2}, "mean_interband_ε2_from_800_to_2500_nm": 75}, "structure": {"cell": {"a": 10.766, "b": 8.223, "c": 4.663, "beta": 97.42}, "sites": [["Zn", "4i", 0.1266, 0, 0.5624], ["Ga", "4i", 0.2505, 0, 0.1416], ["Ga", "4i", 0.3765, 0, 0.6952], ["Ga", "8j", 0.0703, 0.2858, 0.7796], ["Al", "2a", 0, 0, 0]], "relaxed_in": "r²SCAN", "starting_structure": "a calculated one from the Alexandria database"}, "ground_state": {"method": "r²SCAN", "program": "dft", "energy_above_hull_meV_per_atom": 102, "magnetic_order": "none"}, "notes_on_the_results": {"notes": ["The free electrons' plasma energy is 6.44 eV (8.0 at 38° from c, 5.7 along b and 5.3 at 30° from a). The plasmon is given for light polarised in the direction in which the crystal conducts best. With the transitions between bands, the lowest plasmon lies at 13.60 eV, where that polarisation's ε₁ rises through zero and ε₂, with the free electrons' part, is 0.17.", "For light polarised in the direction in which the crystal conducts best, the ε₂ of the transitions between bands is already over 1 at 0.3 eV, the lowest energy that is looked at, so no onset is given. A clear window, in which it stays under 1 just above the plasmon, is looked for only where the plasmon lies under 5 eV.", "At 633 nm, by axis, ε is −43 + 29i nearly perpendicular to the ab plane, −13 + 40i along b and −7.8 + 43i at 3° from a. Depending on the polarisation, the reflectance runs from 68 to 85%, a contrast of 17 points.", "The absorption of a small sphere of it in water has no strong, clear peak between 0.5 and 5 eV, but rises to 54 μm² per μm³ by 5 eV. The sphere's plasmon needs ε₁ near −3.5 and a small ε₂."]}, "run_times": {"this_property": ["r²SCAN single point with independent-particle optics (11 atoms, 320 k-points, 80-point k-mesh for the optics, 128 bands, k·p interpolation between the k-points): 48 s on 16 vCPUs (AMD EPYC)."]}}